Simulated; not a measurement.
{"material": "P4mm BaTiO₃(210), distorted by relaxation, on P6₃/mmc Ru(10-10)", "what": "A dielectric film's permittivity, and the inverse capacitance of its ideal interface, calculated in r²SCAN+rVV10", "check_against_measurements": "The interface capacitance from this method failed its check against measurements, so it is only an ideal, abrupt interface's and shouldn't be taken for a real device's. On six measured capacitors it did worse than guessing, being about 60 m²/F too low for two of amorphous Al₂O₃, for which sapphire stood in, and from 7 too low to 9 too high for the others. The permittivities were far better than guessing, but also missed the bars that were set beforehand: the static one through a few crystals with soft modes, and the electronic one narrowly.", "cell": {"method": "Both lattices are from r²SCAN+rVV10 in VASP, and the electrode is strained to fit the film. This is the pair's smallest fit, whose faces needn't be those that would grow. The learned potential PET-MAD, with D3's dispersion, relaxed 32 placings and chose the endings and how the two lie. r²SCAN+rVV10 in our DFT code then relaxed the stack to 0.01 eV/Å, within any symmetry that it nearly had, and with the electrode's last 3 Å held where that potential left it. The DFT runs have no spin. It wasn't searched for unstable modes, and nothing tests whether the two would react.", "film": {"bulk_lattice_lengths_A": [3.976, 3.976, 4.038], "atoms": 120, "thickness_between_outer_atoms_A": 20.6, "plane_at_the_interface_before_relaxing": "2 Ti and 4 O"}, "electrode": {"bulk_lattice_lengths_A": [2.699, 2.699, 4.267], "atoms": 60, "thickness_between_outer_atoms_A": 9.9, "plane_at_the_interface_before_relaxing": "6 Ru", "strain_in_the_plane": "+4.2% and −0.3%"}, "shortest_distance_across": "1.96 Å, from the electrode's Ru to the film's O"}, "warnings": ["Some of these results are doubtful; see the notes after them."], "definitions": "The permittivity is along the film's normal. For a film of thickness t, 1/C per area is t/(ε ε₀) plus this one interface's inverse capacitance, and a capacitor's other interface adds its own. t counts from where the film would begin if all its atoms had the density of its middle, and each Å by which that plane is moved into the film adds 11.29/ε m²/F. A negative value only means that the film acts thinner than t. The added oxide thickness is the same quantity in Å of SiO₂. The electrode's imperfect screening is included. A small part of that, the Fermi level's rise within its bands, was worked out from its levels outside the program. Here t counts from 1.25 Å above the electrode's highest atom. Our DFT code's own output counts t from the input's dielectric_boundary, midway between the two sides, and lacks that small part, so it prints another value.", "with_relaxed_ions": {"method": "r²SCAN+rVV10, on 3×3 k-points with 0.15 eV of Gaussian smearing. A charged sheet over the film draws in 3×10¹² holes per cm², and the values come from a straight line through the potential's change in the film. The ions relax in its field, at 0 K, with the film free along its normal and in shear but clamped in its plane. Constant forces cancel those that the first relaxation left. Electrons were tried first, with frozen ions, and gave no value.", "program": "Our DFT code (PAW, 500 eV)", "known_error": "The permittivity was a median of 4% from measurements at room temperature, on 39 crystals, but four of the five measured above 30 came out 18 to 110% too high. The inverse capacitance failed its check, and in trials on about 40 stacks a thicker film, a tighter relaxation or an electrode's finer k-mesh moved it by up to 0.8 m²/F, but for one that then fell into another structure.", "warnings": ["Some of these results are doubtful; see the notes after them."], "why_null": "The field in the film is too small, or of the wrong sign, to give a permittivity. The bulk crystal is unstable at 0 K in this functional, so the static permittivity depends on how the film has distorted. The inverse capacitance's own estimated error is 1.7 m²/F.", "errors_from_the_lines_bend_and_any_leak_alone": {"permittivity": 3.0, "inverse_capacitance_m2_per_F": 2.0}, "static_permittivity": null, "inverse_interface_capacitance_m2_per_F": null, "added_oxide_thickness_A": null, "notes_on_the_results": {"warnings": ["The gate stack's results may be inaccurate because the permittivity varies by 20.0% near the middle of the film. Use a thicker film of one material.", "The film's permittivity is -14.6, but a stable dielectric's is at least 1. Check that the film's structure is stable, and that none of its atoms are conducting.", "Relaxing the ions changes the inverse capacitance by 6 m²/F. So large a step can come from a soft shift of the whole film, which depends on this cell's own bonding."]}}, "with_frozen_ions": {"method": "r²SCAN+rVV10, on 3×3 k-points with 0.15 eV of Gaussian smearing. A charged sheet over the film draws in 3×10¹² holes per cm², and the values come from a straight line through the potential's change in the film. The ions are frozen. Electrons were tried first, with frozen ions, and gave no value.", "program": "Our DFT code (PAW, 500 eV)", "known_error": "The permittivity was 5% too high on average, against 36 measured crystals. This inverse capacitance wasn't compared with measurements. A k-mesh twice as fine moved it by up to 0.3 m²/F on ten electrodes. VASP repeated it within 0.5 on five of the six stacks that had a value in both codes.", "errors_from_the_lines_bend_and_any_leak_alone": {"permittivity": 0.05, "inverse_capacitance_m2_per_F": 0.2}, "electronic_permittivity": 5.6, "inverse_interface_capacitance_m2_per_F": -0.6, "added_oxide_thickness_A": -0.2}, "bulk_crystal": {"method": "The dielectric response of the film's bulk crystal in r²SCAN+rVV10, along the film's normal, at 0 K and in a fixed cell", "program": "our DFT code", "known_error": "Against measurements, the electronic value was 5% too high on average (41 crystals). The static one was a median of 5% off (43), but up to 60% too high where a mode is soft, and over three times too high in rutile.", "why_null": "The crystal has an unstable mode at 0 K, and so no static permittivity.", "pressure_at_this_lattice_GPa": 0.0, "static_permittivity": null, "electronic_permittivity": 5.81}, "structure": {"about": "As relaxed above. The first 120 atoms are the film's.", "cell_in_the_plane_A": [[8.076, 0.0], [0.0, 8.891]], "symbols": "Ba O Ti O O Ba O Ti O O Ba O Ti O O Ba O Ti O O Ba O Ti O O Ba O Ti O O Ba O Ti O O Ba O Ti O O Ba O Ti O O Ba O Ti O O Ba O Ti O O Ba O Ti O O Ba O Ti O O Ba O Ti O O Ba O Ti O O Ba O Ti O O Ba O Ti O O Ba O Ti O O Ba O Ti O O Ba O Ti O O Ba O Ti O O Ba O Ti O O Ba O Ti O O Ba O Ti O O Ru Ru Ru Ru Ru Ru Ru Ru Ru Ru Ru Ru Ru Ru Ru Ru Ru Ru Ru Ru Ru Ru Ru Ru Ru Ru Ru Ru Ru Ru Ru Ru Ru Ru Ru Ru Ru Ru Ru Ru Ru Ru Ru Ru Ru Ru Ru Ru Ru Ru Ru Ru Ru Ru Ru Ru Ru Ru Ru Ru", "positions_A": "8.09 1.95 38.01; 2.00 6.65 38.18; 2.05 8.03 37.15; 4.02 8.35 37.31; 2.01 3.61 37.30; 0.03 5.50 36.70; 2.00 1.11 36.56; 2.07 2.90 35.61; 4.00 2.81 35.55; 2.00 7.25 35.51; 0.03 0.14 34.61; 1.99 4.57 34.67; 2.14 6.30 33.69; 3.97 6.33 33.79; 2.01 1.85 33.72; 0.04 3.66 32.87; 2.00 8.09 32.85; 2.12 1.02 32.02; 3.98 0.98 31.94; 2.01 5.43 32.01; 0.05 7.20 31.08; 2.00 2.75 31.08; 2.13 4.50 30.13; 3.98 4.53 30.20; 2.01 0.06 30.14; 0.05 1.86 29.29; 2.00 6.30 29.30; 2.13 8.10 28.45; 3.98 8.06 28.38; 2.01 3.65 28.44; 0.05 5.40 27.51; 2.00 0.95 27.50; 2.13 2.70 26.56; 3.98 2.74 26.63; 2.01 7.15 26.58; 0.05 0.05 25.72; 2.00 4.50 25.72; 2.13 6.30 24.89; 3.98 6.26 24.81; 2.00 1.85 24.87; 0.04 3.60 23.92; 2.00 8.04 23.95; 2.11 0.88 23.01; 3.98 0.94 23.08; 2.01 5.35 22.99; 0.04 7.14 22.14; 2.00 2.70 22.12; 2.12 4.52 21.30; 3.97 4.46 21.21; 2.01 0.04 21.33; 0.05 1.75 20.41; 1.99 6.22 20.35; 2.16 7.97 19.41; 3.98 7.98 19.54; 2.01 3.63 19.31; 0.05 5.38 18.50; 1.99 0.88 18.69; 2.11 2.47 17.87; 4.08 2.69 17.73; 2.01 7.13 17.77; 4.05 1.95 38.01; 6.04 6.65 38.18; 6.09 8.03 37.15; 8.06 8.35 37.31; 6.05 3.61 37.30; 4.07 5.50 36.70; 6.04 1.11 36.56; 6.11 2.90 35.61; 8.04 2.81 35.55; 6.04 7.25 35.51; 4.07 0.14 34.61; 6.03 4.58 34.68; 6.18 6.30 33.70; 8.01 6.33 33.79; 6.05 1.85 33.72; 4.08 3.66 32.87; 6.04 8.10 32.85; 6.16 1.02 32.02; 8.02 0.98 31.94; 6.04 5.43 32.01; 4.09 7.20 31.08; 6.04 2.75 31.08; 6.17 4.50 30.13; 8.01 4.53 30.20; 6.04 0.06 30.14; 4.09 1.86 29.29; 6.04 6.30 29.30; 6.17 8.10 28.46; 8.02 8.06 28.38; 6.04 3.65 28.44; 4.09 5.40 27.51; 6.04 0.95 27.50; 6.17 2.70 26.55; 8.02 2.74 26.63; 6.05 7.15 26.58; 4.09 0.05 25.72; 6.04 4.50 25.71; 6.17 6.30 24.89; 8.02 6.26 24.81; 6.04 1.86 24.87; 4.09 3.60 23.92; 6.04 8.05 23.96; 6.16 0.88 22.99; 8.02 0.94 23.08; 6.05 5.36 22.97; 4.09 7.13 22.14; 6.04 2.70 22.12; 6.17 4.50 21.29; 8.02 4.46 21.20; 6.05 0.03 21.34; 4.06 1.75 20.44; 6.02 6.21 20.28; 6.19 7.96 19.34; 7.99 7.97 19.53; 6.04 3.62 19.39; 4.07 5.40 18.51; 6.03 0.89 18.76; 6.08 2.47 17.95; 7.99 2.71 17.69; 6.05 7.29 17.56; 3.31 0.93 6.00; 1.96 3.15 6.62; 1.96 0.93 8.14; 0.62 3.15 8.90; 3.31 0.91 10.48; 1.96 3.17 11.21; 1.96 0.91 12.81; 0.60 3.04 13.47; 3.30 0.82 15.06; 1.95 3.34 15.56; 3.31 5.37 6.00; 1.96 7.59 6.62; 1.96 5.38 8.14; 0.62 7.60 8.90; 3.31 5.37 10.48; 1.96 7.61 11.22; 1.96 5.43 12.80; 0.61 7.56 13.57; 3.33 5.40 15.06; 1.97 7.62 15.87; 6.00 0.93 6.00; 4.66 3.15 6.62; 4.65 0.93 8.14; 3.31 3.15 8.90; 6.00 0.90 10.48; 4.65 3.16 11.21; 4.66 0.94 12.80; 3.32 3.05 13.49; 6.00 0.91 15.08; 4.58 3.20 15.77; 6.00 5.37 6.00; 4.66 7.59 6.62; 4.65 5.38 8.14; 3.31 7.60 8.90; 6.00 5.37 10.48; 4.65 7.60 11.23; 4.65 5.41 12.80; 3.32 7.56 13.57; 6.00 5.26 15.05; 4.72 7.66 15.80; 0.62 0.93 6.00; 7.35 3.15 6.62; 7.34 0.93 8.14; 6.00 3.15 8.90; 0.61 0.91 10.48; 7.34 3.16 11.20; 7.34 0.93 12.80; 6.00 3.09 13.54; 0.62 0.82 15.07; 7.42 3.22 15.74; 0.62 5.37 6.00; 7.35 7.59 6.62; 7.34 5.38 8.14; 6.00 7.60 8.90; 0.62 5.37 10.48; 7.34 7.60 11.23; 7.35 5.41 12.80; 6.00 7.55 13.60; 0.60 5.41 15.05; 7.28 7.66 15.81"}, "notes_on_the_results": {"warnings": ["In the film's middle, bonds have changed by 0.05 Å rms and the spacing by +0.4%. So it is no longer quite the named crystal."]}, "run_times": ["structure search with the learned potential PET-MAD and D3 (180 atoms): 394 s on 16 vCPUs (Intel Xeon).", "r²SCAN+rVV10 relaxation of the stack in our DFT code (180 atoms): 890 s on 32 vCPUs (AMD EPYC).", "r²SCAN+rVV10 gating of the stack with frozen ions in our DFT code, 2 runs (180 atoms): 737 to 853 s each on 32 vCPUs (AMD EPYC).", "r²SCAN+rVV10 gating of the stack with relaxed ions in our DFT code (180 atoms): 6,325 s on 60 vCPUs (Intel Xeon).", "r²SCAN+rVV10 dielectric response of the bulk crystal in our DFT code (5 atoms): 34 s on 16 vCPUs (AMD EPYC)."]}